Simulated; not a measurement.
{"formula": "Ag2MnFe2(PO4)3", "space_group": "C2/c", "property": "relaxed structure and formation energy", "method": {"name": "r²SCAN+U (U = 1.7 eV on Mn and 2.5 eV on Fe)", "program": "dft", "known_error": "On oxides and halides with a U in our tests, it missed measured formation enthalpies by 0.03 eV per atom and volumes by 1% on average. Its competing phases and elements may have used any of our builds. Put on one zero, their energies agreed within 0.13 meV per atom in nine of ten, but about one magnetic run in fifty ended in another state."}, "notes": ["A learned potential took the relaxation's first steps, and DFT finished it. No distortion of lower symmetry was looked for, except any that an order of spins or orbitals brings, so the crystal may be unstable against one.", "The hull is built from a list of measured and predicted phases of these elements, in the same method. Most of those were relaxed by a learned potential and then loosely by DFT, which in a few left the potential's cell as it was.", "The energies of the metals with a U, and of O₂, F₂ and Cl₂, each have a shift that is fitted to measured formation enthalpies.", "A label such as Ag1 counts that element's sites, in the structure's order.", "The formation energy is relative to fcc Ag, Mn's fitted energy, Fe's fitted energy, black P (measured enthalpies usually start from red P or else from white P, which lies higher) and O₂'s fitted energy.", "Its gap is called direct or indirect in the zone of the magnetic cell, which is twice as large as the crystal's primitive cell and folds its bands.", "In our tests on oxides, the gap in r²SCAN with a U missed measured ones by 0.5 eV on average, and was about as often too wide as too narrow.", "r²SCAN+U can choose the wrong magnetic order, or give one to a crystal that really has none."], "values": {"formation_energy_eV_per_atom": -2.024, "energy_above_hull_meV_per_atom": 4, "band_gap_eV": 0.52, "gap_is_direct": true, "least_direct_gap_eV": 0.52, "density_g_per_cm3": 4.88, "volume_Å3_per_atom": 11.36, "magnetic_order": "antiferromagnetic", "kind_of_order_is_decided_in_this_method": true, "net_moment_μB_per_formula_unit": 0.0, "dimensions_of_bonding": 3, "is_polar": false, "nearest_neighbours_Å": {"P–O": 1.53, "Fe–O": 1.97, "Mn–O": 2.18, "Ag–O": 2.39}, "neighbours": {"Ag1": "8 O (6 at 2.39 to 2.58 and 2 at 3.00 Å)", "Ag2": "8 O at 2.44 to 2.92 Å [2 more O at 3.30 Å]", "Mn": "6 O (2 at 2.18, 2 at 2.23 and 2 at 2.24 Å)", "Fe": "6 O at 1.97 to 2.16 Å [FeO₆ octahedron, angles 79 to 109°]", "P1 and P2": "4 O at 1.53 to 1.55 Å", "O1 and O4": "1 P at 1.55 Å, 1 Fe at 2.07 to 2.11 Å, 1 Mn at 2.23 to 2.24 Å and 1 Ag at 2.82 to 2.92 Å", "O2": "1 P at 1.53 Å, 1 Fe at 1.97 Å (P–O–Fe 130°) and 2 Ag at 2.39 and 3.00 Å", "O3": "1 P at 1.53 Å, 1 Mn at 2.18 Å (P–O–Mn 127°) and 2 Ag at 2.47 and 2.58 Å", "O5": "1 P at 1.55 Å, 1 Fe at 2.09 Å (P–O–Fe 141°) and 2 Ag at 2.44 and 2.68 Å", "O6": "1 P at 1.55 Å and 2 Fe at 2.08 and 2.16 Å"}, "shortest_distances_of_other_pairs_Å": {"Fe–Fe": 2.98, "Ag–P": 3.16, "Ag–Ag": 3.27, "Mn–Fe": 3.36, "Ag–Mn": 3.37, "Ag–Fe": 3.41}, "lowest_mixture_of_other_formulas": [{"formula": "Ag2Mn2Fe(PO4)3", "space_group": "C2", "share_of_atoms": 0.5, "formation_energy_eV_per_atom": -2.077, "structure_is_from": "the Materials Project"}, {"formula": "FePO4", "space_group": "P-1", "share_of_atoms": 0.45, "formation_energy_eV_per_atom": -2.197, "structure_is_from": "the Materials Project"}, {"formula": "Ag", "share_of_atoms": 0.05}], "energy_above_that_mixture_meV_per_atom": 4}, "structure": {"cell": {"a": 12.056, "b": 12.627, "c": 6.536, "beta": 114.04}, "sites": [["Ag", "4a", 0, 0, 0], ["Ag", "4e", 0, 0.4923, 0.25], ["Mn", "4e", 0, 0.7668, 0.25], ["Fe", "8f", 0.2211, 0.3369, 0.6242], ["P", "4e", 0, 0.2141, 0.25], ["P", "8f", 0.2363, 0.3916, 0.1184], ["O", "8f", 0.0442, 0.2841, 0.4631], ["O", "8f", 0.102, 0.1412, 0.2504], ["O", "8f", 0.1289, 0.1026, 0.8334], ["O", "8f", 0.1643, 0.3361, 0.8903], ["O", "8f", 0.1784, 0.4978, 0.6061], ["O", "8f", 0.2222, 0.3259, 0.3071]], "relaxed_in": "r²SCAN+U (U = 1.7 eV on Mn and 2.5 eV on Fe)", "before_relaxation": {"source": "a calculated one from the Materials Project", "space_group": "C2/c", "cell": {"a": 12.248, "b": 12.823, "c": 6.589, "beta": 114.17}, "sites": [["Ag", "4a", 0, 0, 0], ["Ag", "4e", 0, 0.4902, 0.25], ["Mn", "4e", 0, 0.7674, 0.25], ["Fe", "8f", 0.2217, 0.3384, 0.6285], ["P", "4e", 0, 0.2162, 0.25], ["P", "8f", 0.2369, 0.3906, 0.1253], ["O", "8f", 0.0461, 0.2855, 0.4643], ["O", "8f", 0.1001, 0.1443, 0.2437], ["O", "8f", 0.1289, 0.1031, 0.8247], ["O", "8f", 0.1659, 0.3362, 0.8962], ["O", "8f", 0.1793, 0.4996, 0.616], ["O", "8f", 0.2242, 0.3246, 0.3142]]}}, "notes_on_the_results": {"notes": ["Through its 8 O, Ag1 shares faces with 2 Ag, edges with 2 Mn and 2 P, and corners with 4 Fe and 4 P. Through its 8 O, Ag2 shares edges with 2 Ag, 1 Mn, 4 Fe and 3 P, and corners with 2 Mn and 2 P. Through its 6 O, Mn shares edges with 3 Ag and 2 Fe, and corners with 2 Ag and 6 P. Through its 6 O, Fe shares edges with 2 Ag, 1 Mn and 1 Fe, and corners with 2 Ag and 6 P. Through its 4 O, P1 shares edges with 3 Ag, and corners with 2 Mn and 4 Fe. Through its 4 O, P2 shares an edge with 1 Ag, and corners with 3 Ag, 2 Mn and 4 Fe.", "The FePO₄ in the mixture lies 17 meV per atom below a measured form, which is in space group P3_121 (COD 1518115).", "No other structure of this formula was found to lie lower.", "Occupations of the d shells' natural orbitals, out of 1 for each spin, with U = 2.5 eV on Fe and 1.7 eV on Mn: Mn, majority 1.00 × 3, 0.99 × 2 and minority 0.08, 0.07, 0.03, 0.02 × 2; Fe, majority 1.00 × 3, 0.99 × 2 and minority 0.55, 0.17, 0.12, 0.06, 0.05."]}, "run_times": {"relaxation_and_ground_state": ["The learned potential PET-OMat, first guess at the structure, which DFT may not use (40 atoms): 11 s on 4 vCPUs (Intel Xeon).", "r²SCAN+U single point, 3 runs (40 atoms, spin-polarised): from 4 s (24 k-points) to 5 s (96 k-points) on one H100 GPU, summing to 12 s.", "r²SCAN+U single point, 2 runs (40 atoms, spin-polarised): 13 s (24 k-points) and 31 s (96 k-points) on 16 vCPUs (AMD EPYC).", "r²SCAN+U single point (40 atoms, 24 k-points, spin-polarised): 57 s on 4 vCPUs (Intel Xeon 6975P-C).", "r²SCAN+U search for the lowest filling of the orbitals (40 atoms, 12 k-points, spin-polarised, light settings): 26 s on one H100 GPU.", "r²SCAN+U relaxation (40 atoms, 45 k-points, spin-polarised, 7 steps): 39 s on 16 vCPUs (AMD EPYC).", "r²SCAN+U single point, 26 runs (spin-polarised): from 17 s (40 atoms, 45 k-points, light settings) to 3.0 min (80 atoms, 48 k-points) on 16 vCPUs (AMD EPYC), summing to 27 min.", "r²SCAN+U single point with band energies (80 atoms, 48 k-points, bands at 116 k-points, spin-polarised): 11 s on one H100 GPU.", "r²SCAN+U single point with band energies (80 atoms, 48 k-points, bands at 38 k-points, spin-polarised): 3.5 min on 16 vCPUs (AMD EPYC).", "Together these used 8.7 vCPU-hours and 50 s of an H100."]}}